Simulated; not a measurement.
{"formula": "TiAl3", "space_group": "I4/mmm", "property": "dilute substitutional solute", "of": {"solute": "Co"}, "method": {"name": "r²SCAN supercell, relaxed in a fixed cell and corrected for its strain", "program": "dft", "known_error": "In pure non-magnetic metals, plain r²SCAN missed 22 measured heats of solution by 0.13 eV on average and up to 0.5, 32 changes of volume by 0.6 Å³ and up to 3.8, with transition metals' the worst, and 18 bindings with a vacancy by 0.07 eV and up to 0.2, and all three heats at saturation were 0.3 to 0.7 eV too high; no compound was checked."}, "notes": ["One atom of Co took the place of one of Al or Ti in a supercell of 80 atoms that repeats every 8.6 Å, and the atoms were relaxed in the fixed cell. Each of seven unlike sites was calculated.", "An element's sites are numbered in the order in which the structure lists them."], "structure": {"cell": {"a": 3.853, "c": 33.607}, "sites": [["Ti", "4e", 0, 0, 0.0583], ["Ti", "4e", 0, 0, 0.3135], ["Al", "4c", 0, 0.5, 0], ["Al", "4d", 0, 0.5, 0.25], ["Al", "4e", 0, 0, 0.1873], ["Al", "4e", 0, 0, 0.4377], ["Al", "8g", 0, 0.5, 0.1236]], "relaxed_in": "r²SCAN", "starting_structure": "a calculated one from the Materials Cloud three-dimensional crystals database, as copied in the data set Massive Atomic Diversity"}, "values": {"replaces": "Al", "site": ["Al", "4c", 0, 0.5, 0], "heat_of_solution_from_its_element_eV": -0.08, "chemical_potential_of_the_replaced_atom_for_that_heat_from_its_element_eV": -0.34, "heat_of_solution_at_saturation_eV": 0.66, "change_of_volume_Å3_per_solute_atom": -5.1, "solute_moment_μB": 1.6}, "ground_state": {"method": "r²SCAN", "program": "dft", "energy_above_hull_meV_per_atom": 0, "magnetic_order": "none"}, "notes_on_the_results": {"notes": ["Its heat of solution on Al1 is −0.08 eV, counted from ferromagnetic fcc Co (space group Fm-3m, lower in r²SCAN than its usual form), so dissolving it gives off heat. That is for the growth of the host that favours the solute most, with a chemical potential, counted from the element at 0 K, of −0.34 eV for Al, in equilibrium with solid TiAl₂ from the Materials Project. The heat would be −0.02 eV on Ti2, 0.16 eV on Ti1, 0.31 eV on Al4, 0.49 eV on Al5, 0.58 eV on Al2 and 0.85 eV on Al3, in the growth that favours each. So those differences needn't be site preferences. The Co prefers the site of Al1 to that of Ti2 by 1.08 eV where the host is grown poorest in Al, and the site of Ti2 to that of Al1 by 0.28 eV where it is poorest in Ti. At saturation the heat on Al1 is 0.66 eV, with chemical potentials, counted from the elements at 0 K, of −0.73 eV for Co and −0.34 eV for Al, in equilibrium with solid CoAl from the Materials Project and solid TiAl₂ from the Materials Project. The higher the heat at saturation, the less dissolves. r²SCAN puts the magnetic metal Co too low in energy beside many of its compounds, so a heat that is counted from it may be some tenths of an eV too high, above all where the solute loses its moment.", "With the Co on Al1, relaxing moves the nearest atoms: 8 Al by 0.09 Å inwards on average; 4 Ti by 0.02 Å outwards. The Co stays on the site, and as nearest neighbours has 8 Al at 2.62 to 2.76 Å and 4 Ti at 2.76 Å. By the cell's stress and the host's bulk modulus, each atom of Co would shrink the crystal by 5.1 Å³, or 32% of a mean atom's volume. The Co has a moment of 1.59 μB. A real solute's may fluctuate or be screened, which this calculation can't show, and its size and heat depend on it. The cell has a net moment of 1.94 μB, along the solute's.", "On Ti2 the Co would change the volume by −6.6 Å³, has a moment of 1.43 μB, and has 12 Al at 2.66 to 2.90 Å. On Ti1 it would change the volume by −5.9 Å³, has a moment of 1.37 μB, and has 12 Al at 2.66 to 2.90 Å. On Al4 it would change the volume by −4.3 Å³, has a moment of 1.86 μB, and has 8 Al at 2.72 to 2.81 Å and 4 Ti at 2.74 Å. On Al5 it would change the volume by −4.8 Å³, has a moment of 1.57 μB, and has 8 Al at 2.65 to 2.74 Å and 4 Ti at 2.82 to 2.96 Å.", "No site between the atoms was calculated. Each cell was relaxed again after the Co had been pushed 0.3 Å off its place, so that no symmetry could hold it. That gained no more than 0.02 eV. A lower form may still have been missed. Zero-point motion and the entropy of vibrations are left out."]}, "run_times": {"this_property": ["Choice of a supercell: 3 s on 16 vCPUs (AMD EPYC).", "r²SCAN single point, 11 runs: from 40 s (16 atoms, 700 k-points) to 5.7 min (80 atoms, 140 k-points, spin-polarised) on 16 vCPUs (AMD EPYC), summing to 21 min.", "r²SCAN single point, 6 runs (80 atoms, 140 k-points, spin-polarised): 6.0 to 7.9 min each on 32 vCPUs (AMD EPYC), summing to 42 min.", "r²SCAN relaxation in a fixed cell, 29 runs (80 atoms, 18 k-points): from 42 s (4 steps) to 7.4 min (spin-polarised, 11 steps) on 16 vCPUs (AMD EPYC), summing to 73 min.", "Together these used 47 vCPU-hours.", "Its runs, timed or not, include those on the perfect crystal, but not any shared ones behind its elements' energies and its competing phases."]}}